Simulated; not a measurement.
{"formula": "BaO2", "space_group": "I4/mmm", "property": "the electronic and static permittivities, Born charges and optical vibrations at Γ", "method": {"name": "the dielectric response, starting from the crystal as relaxed in LDA", "program": "our DFT code", "run_in": "LDA", "as_run": ["Our DFT code calculated the response to a field and the vibrations at Γ by perturbation theory in LDA, for the relaxed crystal."], "by_quantity": ["birefringence: LDA, of the electrons alone, at long wavelengths; in size", "refractive index: LDA, of the electrons alone, at long wavelengths"], "in_general": "Perturbation theory gives the electronic permittivity and, except in most magnets, the Born charges. Where it can't take the ground state's functional, another stands in. Harmonic vibrations give the ions' part. Against measurements, r²SCAN's electronic permittivity was typically 5% off (HSE06's 2%), at worst 31% high or 66% low, and the top frequency 3%. Across 120 crystals, r²SCAN's static permittivity was typically 4% off below 20, and 21% above. Our DFT code gives the electrons' response and force constants. A repeat uses VASP. Our own scripts take slopes where runs give only forces or Berry phases, impose symmetry and sum rules, find the modes, and apply Gonze and Lee's formulas."}, "notes": ["Our DFT code calculated the response to a field and the vibrations at Γ by perturbation theory in LDA, for the relaxed crystal."], "structure": {"cell": {"a": 3.734, "c": 6.64}, "sites": [["Ba", "2a", 0, 0, 0], ["O", "4e", 0, 0, 0.3908]], "relaxed_in": "LDA", "starting_structure": "a measured one from the Crystallography Open Database"}, "values": {"electronic_permittivity": 3.72, "static_permittivity": 14.2, "refractive_index": 1.928, "birefringence": 0.083, "lowest_optical_vibration_at_Γ_in_cm⁻¹": 178, "highest_vibration_at_Γ_without_the_longitudinal_shift_in_cm⁻¹": 942, "highest_vibration_at_Γ_with_the_longitudinal_shift_in_cm⁻¹": 942}, "notes_on_the_results": {"notes": ["Electronic permittivity ε∞, with the ions held: 3.61 in the plane of a and b and 3.93 along c, with a mean of 3.72. Well below the gap and above the vibrations, the mean gives a refractive index of 1.928, and the birefringence is 0.083, with the higher index for a field along c.", "Born charges in e, as means over directions: Ba +2.93, O −1.47.", "Static permittivity, with the ions free and the cell held: 14.8 in the plane of a and b and 12.9 along c, with a mean of 14.2. Of the 10.5 that the ions add to the mean, 7.47 comes from the vibration at 178 cm⁻¹ (kinetic energy 81% O and 19% Ba) and 2.99 from that at 196 cm⁻¹ (81% O and 19% Ba). The polar vibrations' mean frequency, weighted by what each adds and taken over inverse squares, is 183 cm⁻¹.", "Optical vibrations at Γ, without the longitudinal shift, in cm⁻¹: 178* (×2), 186 (×2), 196*, 942. Those marked * are infrared-active. The lowest one's kinetic energy is 81% O and 19% Ba, and the highest one's 100% O. With the field that a long polar wave brings, the polar vibrations reach 361 cm⁻¹ at most, so the highest frequency is still the 942 of one that isn't polar."]}, "run_times": {"this_calculation": ["Our DFT code, LDA DFPT Γ-point phonons, permittivity and Born charges with their ground state (3 atoms, 7×7×7 k-mesh): 14 s on 4 vCPUs (Intel Xeon)."]}}